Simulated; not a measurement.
{"formula": "CeMg2P2", "space_group": "P-3m1", "property": "optical response and colour of a metal", "method": {"name": "r²SCAN", "program": "dft", "known_error": "In our tests on 21 metals, its reflectance near 633 nm missed the measured one by 4 percentage points in the median, but by 19 to 28 in copper, TiN and AuAl₂, and in an earlier test by 38 in VN."}, "notes": ["The spectrum is that of independent particles, without local fields or spin–orbit coupling. The free electrons' damping isn't calculated, but taken as 0.1 eV. The transitions between bands are smeared by 0.1 eV, and their lifetimes, which would smooth peaks and dips, are left out.", "A reflectance is a flat surface's at normal incidence, and the colour is that of its mirror reflection in daylight. They and ε are means over polarisations. The film is free-standing and has that mean ε, and the sunlight is AM1.5G. The sphere is far smaller than the wavelength, and a value for a range is a mean over photon energy. The dip is the lowest clear local minimum from 390 to 750 nm, and its place is only rough.", "These are the figures of the magnetic order that is given, and can change much with that order. The plasma energy and colour can be far off if the moments are false. Correlation, which makes the electrons of a narrow f band heavier, is left out, so the real plasma energies are probably lower. r²SCAN misplaces the f levels of Ce, so the transitions from or to them are unreliable.", "The lowest plasmon is taken as the first energy at which ε₁ rises through zero with an ε₂ under 2, or under 5 if that zero is sharp. The strongest peak of energy loss can lie far higher. Over 8 eV ε₁ often grazes zero, so the plasmon can be many eV wide, and another zero could have counted. Its energy hasn't been tested against measurement.", "The remaining notes are on the crystal's structure and ground state.", "r²SCAN leaves the 4f electron of trivalent Ce at the Fermi level, which can make an insulator a metal. A partly filled 4f shell has several states in r²SCAN, and a calculation can end in one that is up to 0.1 eV per atom above the lowest.", "r²SCAN can give a metal moments that are too large, or that the real one lacks, and can choose the wrong order."], "caution": "The crystal's structure or ground state is in some doubt; see the notes after the results.", "structure": {"cell": {"a": 4.239, "c": 7.03}, "sites": [["Ce", "1a", 0, 0, 0], ["Mg", "2d", "1/3", "2/3", 0.3651], ["P", "2d", "1/3", "2/3", 0.7412]], "relaxed_in": "r²SCAN", "starting_structure": "a calculated one from the Alexandria database"}, "values": {"unscreened_plasma_energy_of_free_electrons_eV": 2.51, "polarisation_of_plasmon_and_onset": "across c", "lowest_plasmon_eV": 14.86, "interband_onset_eV": null, "reflectance_percent": {"450 nm": 32, "550 nm": 21, "633 nm": 19, "650 nm": 20}, "permittivity_at_633_nm": {"ε1": 4.5, "ε2": 2.5}, "dip_in_reflectance": {"wavelength_nm": 610, "reflectance_percent": 18}, "interband_ε2": {"0.5 eV": 28, "0.75 eV": 16, "1 eV": 7.0, "1.25 eV": 5.2, "1.5 eV": 5.2, "2 eV": 2.2, "3 eV": 7.4, "5 eV": 12}, "colour_CIELAB": {"L*": 54, "a*": 0, "b*": -15, "C*": 15}, "sunlight_absorbed_by_an_opaque_piece_percent": 65, "daylight_through_a_10_nm_film_percent": 73, "width_of_hyperbolic_range_eV": null, "absorption_of_a_small_sphere_in_water_um2_per_um3": {"400 to 700 nm": 7.5, "700 to 1350 nm": 13}, "mean_interband_ε2_from_800_to_2500_nm": 11}, "ground_state": {"method": "r²SCAN", "program": "dft", "energy_above_hull_meV_per_atom": 4, "magnetic_order": "antiferromagnetic", "kind_of_order_is_decided_in_this_method": false}, "notes_on_the_results": {"notes": ["The free electrons' plasma energy is 2.51 eV (3.0 across c and 0.6 along c). The plasmon is given for light polarised across c, where the crystal conducts best. That polarisation's ε₁ first rises through zero at 1.40 eV, but with an ε₂ of 4.2 that is too damped to count as a plasmon. With such a loss a zero counts only if its width is under a fifth of its energy, and this one's width is 0.45 eV. The lowest zero that is sharp, or has little loss, is the plasmon at 14.86 eV.", "Up to 8 eV, the mean ε₂ of the transitions between bands has a local peak of 13 at 5.6 eV. For light polarised across c, the ε₂ of the transitions between bands is already over 1 at 0.3 eV, the lowest energy that is looked at, so no onset is given. A clear window, in which it stays under 1 just above the plasmon, is looked for only where the plasmon lies under 5 eV.", "At 633 nm, by axis, ε is 2.2 + 2.9i across c and 9.1 + 1.6i along c. Depending on the polarisation, it reflects 15% across c and 26% along c, a contrast of 11 points.", "Between 0.5 and 5 eV, a small sphere of it in water absorbs with its most prominent peak at 1.29 eV, where its cross-section for each volume is 21 μm² per μm³ and ε is −2.1 + 4.1i for the polarisation that absorbs most. By 5 eV that cross-section has risen further, to 34. The sphere's plasmon needs ε₁ near −3.5 and a small ε₂.", "From 0.76 eV to 1.18 eV the crystal is hyperbolic: ε₁ is negative for one polarisation and positive for another, and in both larger in size than ε₂. The loss matters least at 1.04 eV, where ε is −10 + 7.7i across c and 11 + 5.0i along c. Its lower end is set by the negative ε₁, and just beyond it ε is −21 + 21i across c. Its upper end is set by the negative ε₁, and just beyond it ε is −5.6 + 5.6i across c.", "The order of its spins splits polarisations that the structure makes alike, so its contrast between polarisations and any hyperbolic range may owe something to that order, and aren't given as values.", "The remaining notes are on the crystal's structure and ground state.", "The magnetic order is undecided, since the states that were compared may fill their orbitals differently."]}, "run_times": {"this_property": ["r²SCAN single point with independent-particle optics (10 atoms, 400 k-points, 87 empty bands, k·p interpolation between the k-points, spin-polarised): 43 min on 16 vCPUs (Intel Xeon)."]}}